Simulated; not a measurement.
{"property": "capture of carriers at a defect's level", "host": "Hf₀.₅Zr₀.₅O₂ in hafnia's polar orthorhombic form, with Hf and Zr in alternate (001) planes", "formula": "HfZrO4", "space_group": "Pc", "defect": "N on a site of O next to Ti on a site of Hf", "symbol": "N_O–Ti_Hf", "level": "(+3/+2)", "lies_on": "site 2 of O's 4 kinds (2 Hf and 1 Zr at a mean 2.11 Å in the crystal)", "method": "Every value is calculated by DFT, and not measured, in our plane-wave PAW DFT code. Each is under its method's name: the screened hybrid HSE06; DD-r²SCAN, which is r²SCAN with a share of 1/ε∞ = 0.205 of unscreened exact exchange; the middle-range hybrid HISS; or plain r²SCAN, whose gap is too narrow. The cell has 144 sites, on r²SCAN's lattice, with one mean-value k-point and smooth cutoffs centred on 510 eV (HSE06 and HISS) and 540 eV (DD-r²SCAN and r²SCAN). Each charge's start came from a search of many sites, shapes and spins in r²SCAN and HSE06, on an earlier build. HSE06 relaxed those starts. To find two states that a downhill path joins, one charge's structure is then given the other charge and relaxed. Each method relaxed both states at those spins, and followed each along the line through the minima, with closed shells kept unpolarised. Lower electronic states were searched for at both minima's structures, and not at the other points. The points take a looser SCF tolerance than the default, which moved a test's energy by under 0.2 meV. Where the carrier leaves its orbital on the defect, the difference of the two curves is extended as a straight line. Levels have Kumagai and Oba's correction (Phys. Rev. B 89, 195205), and count from that method's own band edges. The ions beyond the cell are added, as a second vibration that a point charge displaces, to the relaxation energies, Huang–Rhys factors, light, barriers and cross-sections. Cross-sections follow Alkauskas, Yan and Van de Walle (Phys. Rev. B 90, 075202), on each method's anharmonic curves. All take HSE06's electron–phonon coupling with the bands within 26 meV of the edge, uncorrected for the cell's charge, and a point charge's Sommerfeld factor at HSE06's harmonic mean mass. That analysis is by our own code. There is no spin–orbit coupling, dispersion term, vibrational entropy or narrowing of the gap by vibrations.", "lab_check": {"result": "This kind missed most of the marks that were set before it was compared with measurements. Only its levels passed. The figures are HSE06's, mostly for Si, Ge and GaN, and no gate oxide or silicon nitride was checked.", "levels": "Passed in HSE06 and DD-r²SCAN, and missed in the other two. 55 of 57 were found, and missed by 0.13 eV on average (10% of the gap), and by up to 0.67. DD-r²SCAN's missed by 0.13, HISS's by 0.18 and r²SCAN's by 0.28. Differences within a host missed by 0.14 eV, which is 90% of their mean size, though those over 0.2 eV had the right sign in 93% of pairs. The only three in oxides (Ga₂O₃ and ZnO) were all about 0.4 eV too shallow (34 to 71% of their depth). HSE06's gaps of GaN and AlN are 8% too narrow, and the other hybrids' 5 to 16% too wide. Oxides' gaps may be further off.", "relaxation_energies": "Missed. 20 were too large by 0.17 eV on average (53% of the measured mean), as an offset and not a factor, and the other hybrids' were larger still. In GaN about 0.07 eV of that comes from how the measured ones are defined. Changes within a host were good to 28%, and those over 0.1 eV had the right sign in 96% of pairs. Ten phonon energies were 37% too low, largely as they leave out the ions beyond the cell.", "light": "Missed. All 16 energies were too low, by 0.45 eV on average (17%; DD-r²SCAN's missed by 12% and HISS's by 11%) and by up to 1.3 in ZnO, though changes over 0.2 eV within a host all had the right sign. Ten widths in GaN were within 11% on average, but their order was unreliable.", "cross_sections": "Missed badly. 30 of 44 got a value. The 16 that release under three times their relaxation energy were off by a median factor of 10, and by up to 10⁵. The other 14 were off by a median factor of about 6,000, and by up to 10¹⁰ or more, nearly all too low, as were all 7 at attractive centres.", "barriers": "Missed. The cross-sections' own had a value for only 11, which missed by 0.02 eV on average, or as much as their size. Of the 16 classical barriers on the curves, 8 were under 0.1 eV, and the rest were 0.12 to 2.3 eV. So a high barrier or a small cross-section here doesn't show that the real capture is slow."}, "known_error": "A random sample, of 69 levels of 25 defects, was repeated in HSE06 in a cell about twice as large, at one k-point. In gaps over 2 eV the levels moved by 0.3% of the gap on average, the relaxation energies by 1.5% of their mean and the barriers by 5% of theirs. In narrower gaps those were 1.3%, 7% and 27%, the last mostly in a few cases. Cross-sections typically moved under twofold, but at worst by over 10⁵ (in Ge). By the later, fuller set of those repeats, about one in nine distances between the minima, and one in seven Huang–Rhys factors, moved by 10% or more. Searching 26 crossings in all coordinates changed their barriers by about 20% of their mean, and lowered 5 by over 0.1 eV. In a small cell, VASP's HSE06 repeated 172 sums of the two relaxation energies to 0.3% of their mean in the wider gaps, and to 0.5% in the narrower. In one more it ended in another electronic state, and was 55% higher. A barrier that rests on an extended curve is rough. Searching 61 defects again, with three times the random moves, found a lower state at 7 of their 183 stable charges (4%).", "definitions": "Q is the mass-weighted distance along the straight line from the higher charge's minimum (x = 0) to the lower's (x = 1). A charge's relaxation energy is its energy at the other's structure above its own minimum. Its phonon energy is from the cell's curvature along Q about that minimum, and its Huang–Rhys factor counts the phonons in its relaxation. A barrier on the curves is the least classical energy at which the two states meet, with the carrier at its band's edge. Tunnelling or a crossing off the line can make a real activation energy far lower, and a repulsive centre's field adds to it. Marcus's is (released − λ)²/4λ, for the mean relaxation energy λ, where the two are within twofold. A capture is inverted if it releases more than the final charge's relaxation energy. Light's energies are vertical ones, between the level and that band's edge. They're given where they lie in the gap and both charges keep the carrier on the defect, and don't show that it glows. A width is at half height, for a Gaussian. It takes one vibration along the line for all those in the cell, and so is narrower than they would give wherever soft and stiff ones both take part. A cross-section is for direct capture by many phonons alone, into one final structure, and is the coefficient over √(3kT/m), with the density-of-states mass. It leaves out capture through excited or hydrogen-like states, other vibrations, Auger capture and light, so a real one can be far larger. The carrier is taken to be in its band, though many oxides trap holes by themselves. A host's atom between the sites, with an empty site beside it, has sometimes just swung aside by about 1 Å, with its bonds whole. A small v is a vacancy.", "notes_with_values_in_HSE06_unless_they_name_another_method": ["In this host HSE06 traps a hole with no defect, about 0.35 eV from its band's edge. So a defect binds one only by as much as its level is deeper than that.", "Some of these results are doubtful; see the notes after them."], "band_gap_eV": {"HSE06": 5.62, "DD-r²SCAN": 6.33, "HISS": 6.49, "r²SCAN": 4.47}, "level_above_valence_band_eV": {"HSE06": 3.71, "DD-r²SCAN": 3.98, "HISS": 3.91, "r²SCAN": 3.2}, "distance_between_the_minima_u½Å": {"HSE06": 1.78, "DD-r²SCAN": 1.78, "HISS": 1.8, "r²SCAN": 1.5}, "longest_move_of_an_atom_Å": {"HSE06": 0.18, "DD-r²SCAN": 0.18, "HISS": 0.18, "r²SCAN": 0.15}, "part_of_each_relaxation_energy_from_ions_beyond_the_cell_eV": 0.29, "states": [{"charge": 3, "net_spin_μB": 0, "structure_in_HSE06": "One N lies between the sites, with 2 O at 1.42 Å, 1 Ti at 1.96 Å and 1 Hf at 2.37 Å. One Ti lies 0.42 Å from a 7-fold site of Hf, with 6 O at 1.90 to 2.23 Å and 1 N at 1.96 Å. A 3-fold site of O is empty, 1.23 Å from the N and 2.42 Å from the Ti. Those two atoms are 1.96 Å apart. Of the host's other atoms, these have drawn apart: Hf–O from 2.14 to 2.81 Å.", "relaxation_energy_eV": {"HSE06": 1.04, "DD-r²SCAN": 1.07, "HISS": 1.13, "r²SCAN": 0.83}, "phonon_energy_meV": {"HSE06": 46, "DD-r²SCAN": 47, "HISS": 49, "r²SCAN": 46}, "Huang_Rhys_factor": {"HSE06": 20.0, "DD-r²SCAN": 20.0, "HISS": 21.0, "r²SCAN": 15.0}}, {"charge": 2, "net_spin_μB": 1, "structure_in_HSE06": "One N lies between the sites, with 2 O at 1.43 to 1.44 Å, 1 Ti at 2.00 Å and 1 Hf at 2.31 Å. One Ti lies 0.38 Å from a 7-fold site of Hf, with 1 N at 2.00 Å and 6 O at 2.00 to 2.18 Å. A 3-fold site of O is empty, 1.22 Å from the N and 2.39 Å from the Ti. Those two atoms are 2.00 Å apart.", "relaxation_energy_eV": {"HSE06": 1.03, "DD-r²SCAN": 1.07, "HISS": 1.15, "r²SCAN": 0.71}, "phonon_energy_meV": {"HSE06": 44, "DD-r²SCAN": 45, "HISS": 46, "r²SCAN": 41}, "Huang_Rhys_factor": {"HSE06": 21.0, "DD-r²SCAN": 21.0, "HISS": 22.0, "r²SCAN": 14.0}}], "electron_capture": {"reaction": "N_O–Ti_Hf(+3) + e⁻ → N_O–Ti_Hf(+2)", "centre": "attractive", "energy_released_eV": {"HSE06": 1.91, "DD-r²SCAN": 2.35, "HISS": 2.59, "r²SCAN": 1.26}, "barrier_rests_on_an_extended_curve_in": "HSE06, DD-r²SCAN, HISS and r²SCAN", "Marcus's_barrier_eV": {"HSE06": 0.18, "DD-r²SCAN": 0.38, "HISS": 0.46, "r²SCAN": 0.08}, "emitted_light_eV": {"HSE06": 0.87, "DD-r²SCAN": 1.28, "HISS": 1.44, "r²SCAN": 0.56}, "its_width_at_0_K_eV": {"HSE06": 0.55, "DD-r²SCAN": 0.57, "HISS": 0.6}, "absorbed_light_that_frees_the_carrier_eV": {"HSE06": 2.94, "DD-r²SCAN": 3.42, "HISS": 3.71, "r²SCAN": 2.09}, "doubts_on_the_cross_section": "An attractive centre often captures much faster through its hydrogen-like states.", "direct_multiphonon_cross_section_at_300_K_cm²": {"HSE06": 2e-15, "DD-r²SCAN": 3.3e-17, "HISS": 9.8e-18, "r²SCAN": 8.9e-15}, "its_range_among_the_hybrids_in_decades": 2.3, "in_HSE06": {"coupling_eV_per_u½Å": 0.025, "coupling_taken_at": "N_O–Ti_Hf(+2)", "Sommerfeld_factor_at_300_K": 28.0, "coefficient_at_300_K_cm³_per_s": 1.7e-08, "cross_section_cm²": {"150 K": 2e-15, "450 K": 2.7e-15}, "its_activation_energy_near_300_K_eV": 0.01}}, "hole_capture": {"reaction": "N_O–Ti_Hf(+2) + h⁺ → N_O–Ti_Hf(+3)", "centre": "repulsive", "energy_released_eV": {"HSE06": 3.71, "DD-r²SCAN": 3.98, "HISS": 3.91, "r²SCAN": 3.2}, "Marcus's_barrier_eV": {"HSE06": 1.73, "DD-r²SCAN": 1.99, "HISS": 1.69, "r²SCAN": 1.93}, "emitted_light_eV": {"HSE06": 2.67, "DD-r²SCAN": 2.91, "HISS": 2.78, "r²SCAN": 2.37}, "its_width_at_0_K_eV": {"HSE06": 0.55, "DD-r²SCAN": 0.56, "HISS": 0.58, "r²SCAN": 0.52}, "absorbed_light_that_frees_the_carrier_eV": {"HSE06": 4.74, "DD-r²SCAN": 5.05, "HISS": 5.06, "r²SCAN": 3.91}, "doubts_on_the_cross_section": "In HSE06 the capture releases over three times its relaxation energy, where one vibration gives far too little, and other routes usually take over.", "direct_multiphonon_cross_section_at_300_K_cm²": {"HSE06": "under 1e-24", "DD-r²SCAN": "under 1e-24", "HISS": "under 1e-24", "r²SCAN": "under 1e-24"}, "in_HSE06": {"coupling_eV_per_u½Å": 0.012, "coupling_taken_at": "N_O–Ti_Hf(+3)", "Sommerfeld_factor_at_300_K": 0.00048}}, "agreement_between_methods": {"the_level_lies": {"in the gap's upper half": "HSE06, DD-r²SCAN, HISS and r²SCAN"}, "the_lower_barrier_on_the_curves_is": {"the electron's": "HSE06, DD-r²SCAN, HISS and r²SCAN"}, "the_electron's_capture_is": {"inverted": "HSE06, DD-r²SCAN, HISS and r²SCAN"}, "the_hole's_capture_is": {"inverted": "HSE06, DD-r²SCAN, HISS and r²SCAN"}, "range_of_λ_among_the_hybrids_as_percent_of_its_mean": 10}, "atoms_in_HSE06": {"orbital_that_takes_the_carrier": "By Löwdin's projections at x = 0.5 and one k-point, which can make like atoms differ, it has 83% on Ti1 (mostly d), and 1% on the half of the atoms that is furthest from the defect.", "bonds_and_near_distances_that_change_most_Å_from_+3_to_+2": ["Hf2–O1 2.807 → 2.657", "O1–Ti1 1.962 → 2.096", "O4–Ti1 1.907 → 2.038", "Zr2–O1 2.437 → 2.325", "O3–Zr3 2.338 → 2.230", "O3–Ti1 1.899 → 1.999"], "columns": "atom | place at x = 0, in Å from the defect's middle | move to x = 1, in Å | moments at x = 0 and 1, in μB | Bader charges likewise", "nearest_atoms": ["N1 | 0.05 -0.65 0.34 | -0.02 -0.10 -0.06 | 0.00 -0.01 | -0.21 -0.27", "Ti1 | -0.94 1.04 0.19 | 0.00 -0.04 0.02 | 0.00 0.87 | 2.33 2.00", "O1 | -1.17 -0.83 -0.35 | -0.04 -0.17 -0.01 | 0.00 0.01 | -0.86 -0.91", "O2 | -0.32 -0.48 1.70 | 0.01 -0.03 -0.04 | 0.00 0.00 | -0.90 -0.93", "O3 | -2.20 1.67 1.46 | -0.10 0.01 0.04 | 0.00 0.02 | -1.32 -1.37", "O4 | 0.20 1.87 -1.10 | 0.07 0.07 -0.04 | 0.00 0.02 | -1.34 -1.39", "O5 | -2.42 1.62 -1.05 | -0.04 0.06 -0.02 | 0.00 0.01 | -1.35 -1.38", "O6 | 0.37 1.97 1.42 | 0.02 0.03 0.03 | 0.00 0.01 | -1.35 -1.37", "Hf1 | 1.82 -2.22 0.26 | -0.01 -0.01 0.00 | 0.00 0.00 | 2.75 2.74", "Zr1 | 1.53 0.72 -2.52 | -0.03 0.03 0.01 | 0.00 0.01 | 2.72 2.71", "O7 | 3.29 -0.98 -0.58 | 0.02 -0.02 0.02 | 0.00 0.00 | -1.39 -1.39", "O8 | 0.38 -3.11 1.51 | 0.01 -0.03 0.00 | 0.00 0.00 | -1.38 -1.37", "O9 | 0.24 -3.00 -1.07 | 0.01 -0.04 -0.01 | 0.00 0.00 | -1.39 -1.38", "Zr2 | -1.11 -2.09 -2.44 | 0.00 0.01 0.03 | 0.00 0.00 | 2.74 2.74", "Zr3 | -3.82 0.59 2.75 | 0.00 0.03 -0.02 | 0.00 0.00 | 2.76 2.76", "Hf2 | -3.59 -2.12 0.29 | 0.04 0.01 0.00 | 0.00 0.00 | 2.77 2.77"]}, "curves_in_HSE06": {"columns": "x | Q in u½Å | the cell's energy in eV above its own minimum, of N_O–Ti_Hf(+3) | of N_O–Ti_Hf(+2). Brackets mark a point that the curve leaves out, as one charge's electrons are changing their state there or before it, and a dash one that wasn't obtained.", "points": ["-1.64 | -2.93 | 2.623 | –", "-1.24 | -2.21 | 1.419 | –", "-0.83 | -1.49 | 0.616 | –", "-0.42 | -0.75 | 0.150 | (1.419)", "0.00 | 0.00 | 0.000 | 0.746", "0.25 | 0.45 | 0.050 | 0.419", "0.50 | 0.89 | 0.195 | 0.185", "0.75 | 1.34 | 0.431 | 0.046", "1.00 | 1.78 | 0.753 | 0.000", "1.44 | 2.56 | 1.507 | 0.136", "1.92 | 3.42 | 2.610 | 0.594", "2.41 | 4.30 | 4.032 | 1.396", "2.94 | 5.24 | 5.838 | 2.597"]}, "host_crystal": {"primitive_cell_Å": ["0.0000 5.0511 0.0000", "-0.0077 0.0000 5.0781", "5.2654 0.0000 -0.0080"], "supercell_matrix": [[-2, 1, -1], [1, -2, -1], [-1, -2, 1]], "nearest_image_Å": 12.5, "means_over_directions_in_r²SCAN": {"optical_permittivity": 4.88, "static_permittivity": 23.6, "mean_longitudinal_optical_phonon_meV": 83}, "masses_of_one_band_and_valley_in_HSE06": {"electron": {"density_of_states": 1.8, "harmonic_mean": 1.8}, "hole": {"density_of_states": 2.5, "harmonic_mean": 1.7}}}, "notes_on_the_results": {"notes_with_values_in_HSE06_unless_they_name_another_method": ["In N_O–Ti_Hf(+3), N has left its site.", "This N_O–Ti_Hf(+2) lies 1.64 eV above the lowest that was found at that charge, and so is metastable. The level between the two charges' lowest states is at 2.07 eV from the valence band's edge.", "In N_O–Ti_Hf(+2), N has left its site.", "N_O–Ti_Hf(+2) is never the lowest charge (a negative U), by at least 0.03 eV: +3 and +1 are equal at 2.04 eV from the valence band's edge."]}, "run_times": ["HSE06 relaxation and search for lower electronic states in our DFT code, 4 runs (144 atoms): 30 to 49 s each on one H100.", "HSE06 in our DFT code: both charges' relaxations, the points of both curves, and the searches for lower electronic states (144 atoms): 274 s on one H100.", "HSE06 relaxation of the perfect supercell, and band edges in the primitive cell, in our DFT code (144 atoms): 24 s on one H200.", "HSE06 electron–phonon couplings with the band edges in our DFT code (144 atoms): 164 s on one H100.", "DD-r²SCAN in our DFT code: both charges' relaxations, the points of both curves, and the searches for lower electronic states (144 atoms): 351 s on one H100.", "DD-r²SCAN relaxation of the perfect supercell, and band edges in the primitive cell, in our DFT code (144 atoms): 24 s on one H200.", "HISS in our DFT code: both charges' relaxations, the points of both curves, and the searches for lower electronic states (144 atoms): 299 s on one H100.", "HISS relaxation of the perfect supercell, and band edges in the primitive cell, in our DFT code (144 atoms): 34 s on one H200.", "r²SCAN in our DFT code: both charges' relaxations, the points of both curves, and the searches for lower electronic states (144 atoms): 956 s on 32 vCPUs (Intel Xeon 6975P-C).", "r²SCAN relaxation of the perfect supercell, and band edges in the primitive cell, in our DFT code (144 atoms): 17 s on 32 vCPUs (AMD EPYC)."]}